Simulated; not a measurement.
{"formula": "K2PbP4O12", "space_group": "I-4", "property": "band gap", "method": {"name": "HSE06, without phonons or spin–orbit coupling, but for the values that name the coupling", "program": "dft", "known_error": "In our tests on 56 compounds of Tl, Pb or Bi, HSE06 without spin–orbit coupling missed the measured gap by 0.5 eV on average, and was usually too wide."}, "notes": ["HSE06's band edges were sought on its k-mesh, at points where the ground state's bands lie at or near their edges, and where its own levels pointed to a narrower gap. So a place that symmetry doesn't fix is usually taken from those bands, and is only rough.", "The change that spin–orbit coupling makes to the gap is from HSE06 made self-consistent with it.", "In our tests on 16 gaps under 4 eV, HSE06 with the coupling was 0.2 eV narrower than measured on average, and it can be 1 eV narrower in an ionic crystal.", "Coordinates of k are in the reciprocal axes of the conventional cell."], "caution": "The crystal's structure or ground state is in some doubt; see the notes after the results.", "values": {"band_gap_eV": 6.65, "gap_type": "indirect", "valence_top_at": "zone-boundary point k = (0, 0, 1)", "conduction_bottom_at": "zone-boundary point k = (0.5, 0.5, 0)", "least_direct_gap_eV": 6.82, "least_direct_gap_at": "near k = (0.13, 0.04, 1)", "band_gap_with_spin_orbit_eV": 5.64, "gap_type_with_spin_orbit": "indirect, but nearly direct", "least_direct_gap_with_spin_orbit_eV": 5.67}, "structure": {"cell": {"a": 7.423, "c": 10.276}, "sites": [["K", "4e", 0, 0, 0.1729], ["Pb", "2c", 0, 0.5, 0.25], ["P", "8g", 0.1577, 0.2214, 0.5351], ["O", "8g", 0.0557, 0.8019, 0.562], ["O", "8g", 0.1105, 0.6959, 0.0381], ["O", "8g", 0.1919, 0.7578, 0.3348]], "relaxed_in": "r²SCAN", "starting_structure": "a calculated one from the Materials Cloud three-dimensional crystals database, as copied in the data set Massive Atomic Diversity"}, "ground_state": {"method": "r²SCAN", "program": "dft", "energy_above_hull_meV_per_atom": 0, "band_gap_eV": 5.82, "band_gap_with_spin_orbit_eV": 4.8, "magnetic_order": "none"}, "notes_on_the_results": {"notes": ["The remaining notes are on the crystal's structure and ground state.", "Learned potentials relaxed some other structures of this formula and put them higher, and DFT didn't calculate them, so one may still be lower."]}, "run_times": {"this_property": ["HSE06 single point with band energies, 2 runs (19 atoms, 16 k-points): 21 s (bands at 3 k-points) and 24 s (bands at 1 k-point) on 16 vCPUs (AMD EPYC).", "HSE06+SOC single point with band energies (19 atoms, 16 k-points, bands at 1 k-point): 2.9 min on 16 vCPUs (AMD EPYC).", "Together these used 58 vCPU-minutes."]}}